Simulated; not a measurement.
{"formula": "RuAl", "space_group": "Pm-3m", "property": "core-level binding energy in X-ray photoemission", "of": {"line": "Ru 3d5/2"}, "method": {"name": "HSE06 without the valence electrons' spin–orbit coupling, with a core electron lifted to the Fermi level on one atom in a supercell of 32 atoms, and the valence electrons relaxed (ΔSCF)", "program": "dft", "known_error": "In our tests without moments, this calculation in HSE06 put 15 measured lines of elements past Ti too low by 0.4 to 2.8 eV, so only differences between one element's crystals should be set against measurements."}, "notes": ["The energies are the calculation's own, with no measured line to set their scale. In the supercell, the DFT code's search for a lower state of the electrons was off. Satellites, vibrations and surfaces are left out."], "values": {"binding_energy_from_the_fermi_level_eV": 276.87, "counted_from": "the Fermi level"}, "structure": {"cell": {"a": 2.982}, "sites": [["Ru", "1a", 0, 0, 0], ["Al", "1b", 0.5, 0.5, 0.5]], "relaxed_in": "r²SCAN", "starting_structure": "a measured one from the Crystallography Open Database"}, "ground_state": {"method": "r²SCAN", "program": "dft", "energy_above_hull_meV_per_atom": 0, "magnetic_order": "none"}, "notes_on_the_results": {"notes": ["The same calculation in plain r²SCAN gives 279.15 eV. Part of that difference is the core's own, and alike in all of the element's crystals.", "The energies include −0.08 eV, by which a finer search of the k-points moves their zero in the ground state's own functional."]}, "run_times": {"this_property": ["HSE06 single point (2 atoms, 1,024 k-points): 13 s on 16 vCPUs (AMD EPYC).", "HSE06 ΔSCF core-level binding energy from a ground state and a spin-polarised core-hole run (32 atoms, 4×4×4 k-mesh): 9.5 min on 16 vCPUs (Intel Xeon).", "r²SCAN single point (2 atoms, 1,024 k-points): 4 s on 4 vCPUs (AMD EPYC).", "r²SCAN ΔSCF core-level binding energy from a ground state and a spin-polarised core-hole run (32 atoms, 4×4×4 k-mesh): 28 s on 16 vCPUs (AMD EPYC).", "Together these used 2.7 vCPU-hours."]}}